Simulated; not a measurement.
{"material": "amorphous Si₅₄B₄₆ oxynitride with 10% N", "nominal_atomic_percent": {"B": 17.13, "N": 6.28, "O": 56.49, "Si": 20.11}, "how_its_cells_were_made": "The learned potential PET-MAD-S 1.6 cooled 6 melts of about 99 atoms (starting temperature 4200 to 4400 K) at 120 K/ps, with its pressure corrected to DFT's, to 45% of their starting temperature, and then to 300 K in a few ps. VASP, in r²SCAN+rVV10 without spin, then relaxed each glass's atoms and volume at 0 K. Springs kept the hot anions from pairing. So fast a quench leaves more disorder than a real glass has, and the composition may really crystallise or unmix.", "caution": "Some of these results are doubtful; see the notes after them.", "cells": 6, "density": {"method": "The volume that VASP's r²SCAN+rVV10 gave after the learned potential's quench.", "known_error": "It was 4% from the measured density (root mean square) in 45 oxide glasses and dense films.", "g_per_cm3": 2.05}, "thermal_conductivity": {"method": "Calculated by the harmonic theory of Allen and Feldman, in r²SCAN+rVV10 without spin, by our plane-wave PAW DFT code. That relaxed each cell's atoms again at its volume, to 0.003 eV/Å, and found its force constants by perturbation theory, at 500 eV and Γ. They were interpolated to 4×4×4 wavevectors, with the long-ranged forces of the Born charges. A mode's diffusivity sums its couplings to the others by the heat flux, and we gave that sum's delta function a Gaussian's standard deviation of 1.7 to 1.9 meV, which is four spacings of the lower half of the modes. The modes have Bose–Einstein statistics, and the structure is frozen at every temperature. Anharmonicity, the long free paths of sound waves, any electrons' heat and a film's interfaces are left out.", "known_error": "It usually reads low, and it failed its check on films. For about 55 bulk oxide glasses at room temperature, it gave a median 0.8 of the measured value, and 0.65 to 1.1 for eight in ten. About a quarter of those were measured as diffusivities, which we multiplied by our own heat capacities. For 19 oxide and nitride films the median was 0.8 too, but that range was 0.5 to 1.6, and it predicted the changes between one laboratory's films no better than assuming none. In–Zn and In–Ga–Zn oxides read 0.45 to 0.75, and no oxide of Hf or Zr could be checked. Other temperatures are nearly unchecked, and the cold values can be much lower still, as Si₃N₄'s was at 100 K.", "numerical_tests": "In tests on three to fourteen oxide cells each, other k-points, a higher cutoff or HSE06 moved the value at 300 K by under 2%. Twice the atoms moved Al₂O₃'s by 2%, and SiO₂'s by −1 ± 8%. VASP's force constants, with our own sum, agreed within 3% in two cells.", "cautions": ["Some of these results are doubtful; see the notes after them."], "at_300_k_w_per_m_k": 0.728, "its_standard_error_over_the_cells": 0.02, "by_cell_at_300_k_w_per_m_k": {"1": 0.811, "2": 0.689, "3": 0.721, "4": 0.788, "5": 0.674, "6": 0.682}, "thermal_diffusivity_at_300_k_mm2_per_s": 0.449, "by_temperature_w_per_m_k": {"100 K": 0.359, "150 K": 0.495, "200 K": 0.594, "250 K": 0.669, "300 K": 0.728, "400 K": 0.813, "500 K": 0.871, "600 K": 0.911}, "notes_on_the_results": {"cautions": ["In cells 4 and 6, some interpolated modes away from Γ are imaginary, and are left out."]}}, "minimum_thermal_conductivity": {"method": "Cahill and Pohl's formula, for comparison, with the speeds of sound from Voigt's averages of VASP's r²SCAN+rVV10 elastic constants. For those a learned potential proposed how the ions follow a strain.", "known_error": "For about 75 oxides and nitrides, the value at 300 K was a median 1.0 times the measured one, and 0.7 to 1.6 for eight in ten. Such cells' Young's moduli average about a fifth under the measured ones, so the speeds are probably a tenth low.", "longitudinal_and_transverse_speeds_km_per_s": [5.23, 3.01], "at_300_k_w_per_m_k": 0.95, "at_high_temperature_w_per_m_k": 1.1}, "thermodynamics": {"method": "Our harmonic sums over the same r²SCAN+rVV10 modes of our DFT code, at constant volume.", "known_error": "They weren't checked against measurements. They leave out anharmonicity, expansion, the glass transition and the configurational entropy.", "heat_capacity_j_per_g_k": {"100 K": 0.287, "150 K": 0.439, "200 K": 0.573, "250 K": 0.689, "300 K": 0.79, "400 K": 0.95, "500 K": 1.07, "600 K": 1.15}, "vibrational_entropy_at_300_k_j_per_k_and_mole_of_atoms": 13.5, "zero_point_energy_mev_per_atom": 116.0}, "vibrations": {"method": "Our sums over the same harmonic r²SCAN+rVV10 modes and Allen–Feldman diffusivities of our DFT code, with the cells pooled. A participation ratio is 1 where all atoms share a mode's energy equally.", "known_error": "They weren't checked against measurements. In four cells of various glasses, VASP's wavenumbers agreed within about 5 cm⁻¹ (root mean square). So small a cell describes the lowest band poorly, and overstates a localised mode's participation ratio.", "columns": ["per cent of the modes", "their mean diffusivity in mm²/s", "per cent of the conductivity at 300 K", "their mean participation ratio at Γ", "per cent of the infrared intensity at Γ, by the Born charges of every cell"], "by_wavenumber_per_cm": {"0 to 100": [6.8, 0.761, 20.8, 0.41, 0.0], "100 to 200": [10.5, 0.602, 24.4, 0.42, 0.1], "200 to 300": [10.0, 0.503, 18.0, 0.42, 0.5], "300 to 400": [10.6, 0.436, 14.9, 0.44, 2.1], "400 to 500": [9.5, 0.325, 8.7, 0.4, 5.0], "500 to 600": [6.4, 0.258, 3.9, 0.33, 2.9], "600 to 700": [7.8, 0.23, 3.4, 0.24, 3.7], "700 to 800": [5.7, 0.277, 2.4, 0.29, 2.7], "800 to 900": [5.4, 0.189, 1.2, 0.24, 6.4], "900 to 1000": [5.1, 0.12, 0.6, 0.15, 7.2], "1000 to 1100": [5.0, 0.159, 0.5, 0.13, 16.4], "1100 to 1200": [5.2, 0.178, 0.5, 0.16, 12.3], "1200 to 1300": [3.3, 0.167, 0.2, 0.12, 11.8], "1300 to 1400": [4.3, 0.291, 0.3, 0.14, 16.0], "1400 to 1500": [3.0, 0.294, 0.2, 0.12, 7.9], "1500 to 1600": [0.7, 0.172, 0.0, 0.07, 1.8], "1600 to 1700": [0.1, 0.001, 0.0, 0.04, 0.0], "1900 to 2000": [0.2, 0.041, 0.0, 0.02, 1.6], "2000 to 2100": [0.3, 0.062, 0.0, 0.02, 1.6]}}, "dielectric_response": {"method": "Perturbation theory in r²SCAN+rVV10 by our DFT code, on a shifted 2×2×2 mesh, with the ions' part from the harmonic modes at Γ. One soft mode can dominate that part in a cell, so these are medians over every cell.", "known_error": "These weren't themselves checked against measurements. In 356 oxide cells both constants were a median 2% above those of a method in VASP, whose static constant erred by about 25% against measured oxides. That one was 1.6 to 1.8 times too high for five of nine films with much La or Zr, and only 0.4 to 0.6 of the four highest measured constants, those of Nb₂O₅, SrTa₂O₆, LaLuO₃ and a bismuth borate.", "electronic_dielectric_constant": 2.22, "static_dielectric_constant": 3.82, "mean_born_charges_e": {"B": 2.17, "N": -1.8, "O": -1.59, "Si": 3.22}}, "notes_on_the_results": {"caution": ["In these cells, as last relaxed in r²SCAN+rVV10 by our DFT code, boron has only two neighbours within 2 Å at 10 of 102 sites. The learned potential's fast quench often leaves such atoms, which a real glass needn't have. In r²SCAN+rVV10, cells with them typically have a harmonic mode at 1,800 to 2,100 cm⁻¹, which cells without them lack."]}, "run_times": ["r²SCAN+rVV10 relaxation, perturbation theory with a field and Allen–Feldman sums in our DFT code, 6 runs (97 to 102 atoms): 389 to 447 s each on 16 vCPUs (AMD EPYC)."]}